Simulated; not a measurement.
{"material": "TaPt₃ on GaAs(110)", "family": "metallic compounds on III–V and II–VI semiconductors", "design": {"semiconductor": "GaAs", "face": "(110)", "contact": "TaPt3"}, "name": "TaPt₃ on GaAs(110)", "semiconductor": "GaAs", "semiconductor_face": "(110)", "contact": "TaPt3", "contact_structure": "relaxed from COD 1523695", "contact_space_group": "P2_1/m", "spin": "none, so any magnetic order is left out", "terminating_element": null, "segregated_element": null, "method": "Periodic cells of alternating semiconductor and contact, each with two interfaces and its own orientation of the contact, which takes the strain. The learned potential PET-MAD chose each cell's endings and arrangement. Our DFT code then relaxed all but the semiconductor's middle in r²SCAN (PAW, 480 eV). A barrier joins r²SCAN's Fermi level to the bulk's HSE06 band edges through the electrostatic potential in that middle, with spin–orbit coupling in the valence edge. It and the interface energy are means of the cell's two interfaces. The interface energy is against the bulk semiconductor and the strained contact, whose strain energy is the learned potential's, at the chemical potentials given, which are in the middle of any range that is left free, and against the pure element for any added atoms. That with no reservoir has each cell at the potentials that favour it least, of those that the two crystals allow. A relaxation has settled once its forces are under 0.12 eV/Å and the next step promises under 0.03 eV, or once they are under 0.35 eV/Å and two steps have gained under 0.03 eV.", "check_against_measurements": {"summary": "This method failed its comparison with measurements on such contacts. Against 47 published barriers of cleanly laid contacts on III–V crystals, nearly all pure metals and two on an antimony-covered face, it was 0.30 eV off (root mean square), and 0.19 eV too low on average. The difference between two contacts on one crystal was 0.22 eV off, which is worse than the 0.17 eV of predicting none, though the difference between two semiconductors under one metal did beat that. These compounds, the ordered alloys and interface energies are unchecked. So these values are this method's, and aren't known to be a real contact's.", "properties": {}}, "notes": ["arsenic's chemical potential is against its layers as r²SCAN relaxed them, which lie much further apart than in grey arsenic", "every interface is clean and at 0 K; the search lets the outer 3 to 4 Å of each crystal mix, which for a reactive metal can take up most or all of the contact, as that may be only 11 Å thick", "the search is short and can miss the lowest arrangement, and the barriers have no image lowering or band bending", "the k-mesh is shifted to leave out the zone's centre, so states at a band's very edge aren't sampled; a negative barrier means that the Fermi level lies in the band, and its size is rough", "VASP supplied the band edges' small steps from the k-mesh to the true extrema, and the spin–orbit shift"], "electron_barrier_eV": 0.51, "hole_barrier_eV": 0.72, "hse06_band_gap_eV": 1.23, "interface_energy_J_per_m2": 1.11, "interface_energy_with_no_reservoir_J_per_m2": 1.4, "values_are": "means over the cells", "cells_without_a_result": 0, "barrier_standard_error_eV": 0.16, "barrier_standard_error_is": "from these cells' scatter", "chemical_potentials_against_the_elements_eV": {"Ga": -0.45, "As": -0.45, "Ta": -1.54, "Pt": -0.51}, "cells": [{"contact_face": "(010)", "contact_strains_percent": [1.3, 0.1], "area_angstrom2": 90.9, "formula": "As52Ga54Pt70Ta20", "electron_barrier_eV": 0.67, "hole_barrier_eV": 0.56, "interface_energy_J_per_m2": 1.02, "k_mesh": [4, 4, 1], "largest_force_eV_per_angstrom": 0.083, "relaxation_settled": true, "thickest_mixed_layer_angstrom": 0.1, "contact_atoms": 90, "contact_atoms_over_3.6_angstrom_from_the_semiconductors": 58, "structure_from_the_learned_potential": {"lattice_angstrom": [[8.019, 5.671, 0.0], [-8.019, 5.671, 0.0], [-4.021, -0.013, 41.731]], "species": ["Pt", "Pt", "Pt", "Pt", "Pt", "Pt", "Pt", "Pt", "Ta", "Pt", "Ta", "Pt", "Ta", "Ta", "Pt", "Pt", "Pt", "Pt", "Pt", "Pt", "Pt", "Pt", "Pt", "Pt", "Ga", "Ga", "Ga", "Pt", "Ga", "As", "As", "As", "Ga", "As", "As", "As", "As", "Ga", "As", "Ga", "Ga", "Ga", "Ga", "Ga", "Ga", "Ga", "As", "As", "As", "As", "Ga", "As", "Ga", "As", "Ga", "As", "Ga", "As", "Ga", "As", "Ga", "As", "Ga", "As", "Ga", "As", "Ga", "As", "Ga", "As", "Ga", "As", "Ga", "As", "Ga", "As", "Ga", "As", "Ga", "As", "Ga", "As", "Ga", "As", "Ga", "As", "Ga", "As", "Ga", "As", "Ga", "As", "Ga", "As", "Ga", "As", "Ga", "As", "Ga", "As", "Ga", "As", "Ga", "As", "Ga", "As", "As", "As", "As", "As", "Ga", "Ga", "Ga", "Ga", "Ga", "Ga", "Ga", "Ga", "As", "As", "As", "As", "As", "As", "Ga", "As", "As", "Ga", "Pt", "Ga", "Ga", "Ga", "Pt", "Pt", "Pt", "Pt", "Pt", "Pt", "Pt", "Pt", "Pt", "Pt", "Ta", "Pt", "Ta", "Ta", "Pt", "Ta", "Pt", "Pt", "Pt", "Pt", "Pt", "Pt", "Pt", "Pt", "Pt", "Pt", "Ta", "Ta", "Pt", "Pt", "Ta", "Ta", "Pt", "Pt", "Pt", "Pt", "Pt", "Pt", "Pt", "Pt", "Pt", "Pt", "Pt", "Pt", "Ta", "Ta", "Ta", "Ta", "Pt", "Pt", "Pt", "Pt", "Pt", "Pt", "Pt", "Pt", "Pt", "Pt", "Ta", "Ta", "Pt", "Pt", "Ta", "Ta"], "cartesian_positions_angstrom": [[-1.236, 1.904, -16.733], [-6.595, 6.665, -16.711], [0.138, 5.734, -16.7], [4.154, 8.559, -16.701], [-3.922, 5.73, -16.7], [2.791, 4.77, -16.683], [-2.586, 9.514, -16.678], [0.086, 8.538, -16.672], [-1.908, 7.098, -15.4], [-0.537, 10.858, -15.369], [2.129, 9.928, -15.374], [2.16, 7.174, -15.333], [0.742, 3.359, -15.332], [4.753, 6.216, -15.33], [-4.614, 8.062, -15.305], [-1.832, 4.336, -15.289], [-1.194, 1.894, -13.991], [-3.87, 5.823, -13.965], [-6.581, 6.533, -13.928], [4.092, 8.607, -13.928], [2.686, 4.669, -13.895], [-2.559, 9.354, -13.885], [0.089, 5.782, -13.863], [0.21, 8.641, -13.827], [6.994, 5.385, -12.761], [2.066, 7.175, -12.728], [-1.886, 7.143, -12.639], [4.637, 6.241, -12.624], [1.729, 2.654, -12.288], [1.273, 10.287, -12.237], [-4.04, 4.539, -11.965], [-0.123, 4.29, -11.97], [-2.143, 2.879, -11.898], [4.02, 3.909, -11.896], [1.983, 7.059, -10.156], [-1.953, 7.073, -10.114], [-6.009, 7.206, -10.026], [0.093, 11.356, -10.091], [6.017, 7.07, -9.943], [3.976, 5.676, -9.963], [0.015, 5.641, -9.912], [-4.011, 5.814, -9.855], [1.983, 8.475, -8.084], [-1.974, 8.518, -8.064], [2.007, 2.85, -7.988], [-2.017, 2.852, -7.965], [0.016, 9.934, -8.079], [-4.036, 4.236, -8.001], [4.024, 4.232, -7.998], [-0.001, 4.224, -7.959], [-4.01, 5.671, -6.015], [2.005, 7.088, -6.015], [0.0, 0.0, -6.015], [-2.005, 7.088, -6.015], [0.0, 5.671, -6.015], [-2.005, 1.418, -6.015], [4.01, 5.671, -6.015], [2.005, 1.418, -6.015], [-2.005, 8.506, -4.01], [-4.01, 4.253, -4.01], [2.005, 2.835, -4.01], [0.0, 9.924, -4.01], [2.005, 8.506, -4.01], [0.0, 4.253, -4.01], [-2.005, 2.835, -4.01], [4.01, 4.253, -4.01], [-8.019, 5.671, -2.005], [-2.005, 7.088, -2.005], [4.01, 5.671, -2.005], [2.005, 1.418, -2.005], [-4.01, 5.671, -2.005], [2.005, 7.088, -2.005], [0.0, 5.671, -2.005], [6.015, 7.088, -2.005], [2.005, 2.835, 0.0], [0.0, 9.924, 0.0], [-2.005, 2.835, 0.0], [4.01, 4.253, 0.0], [-2.005, 8.506, 0.0], [-4.01, 4.253, 0.0], [2.005, 8.506, 0.0], [0.0, 4.253, 0.0], [4.01, 5.671, 2.005], [-6.015, 7.088, 2.005], [0.0, 5.671, 2.005], [-2.005, 1.418, 2.005], [0.0, 0.0, 2.005], [-2.005, 7.088, 2.005], [-4.01, 5.671, 2.005], [2.005, 7.088, 2.005], [-2.005, 2.835, 4.01], [4.01, 4.253, 4.01], [2.005, 8.506, 4.01], [0.0, 4.253, 4.01], [2.005, 2.835, 4.01], [0.0, 9.924, 4.01], [-2.005, 8.506, 4.01], [-4.01, 4.253, 4.01], [0.0, 5.671, 6.015], [-2.005, 1.418, 6.015], [-4.01, 5.671, 6.015], [2.005, 7.088, 6.015], [4.01, 5.671, 6.015], [-6.015, 7.088, 6.015], [0.0, 0.0, 6.015], [-2.005, 7.088, 6.015], [-4.014, 4.221, 7.955], [0.012, 4.232, 7.998], [-0.032, 9.904, 8.0], [4.022, 4.264, 8.082], [1.989, 8.523, 7.964], [-2.004, 2.852, 7.987], [2.032, 2.847, 8.065], [-2.031, 8.474, 8.084], [-0.009, 11.48, 9.853], [-4.003, 5.635, 9.905], [-0.038, 5.673, 9.961], [4.096, 5.688, 10.087], [1.999, 7.069, 9.943], [6.015, 7.206, 10.026], [-5.97, 7.066, 10.113], [-2.035, 7.051, 10.154], [0.0, 3.898, 11.898], [-4.145, 4.293, 11.966], [1.862, 8.546, 11.9], [-0.031, 10.206, 11.966], [5.27, 4.618, 12.223], [-2.3, 2.649, 12.286], [0.622, 6.227, 12.62], [-5.889, 7.144, 12.635], [-1.944, 7.179, 12.726], [2.977, 5.374, 12.763], [-3.801, 8.641, 13.824], [-3.926, 5.781, 13.863], [1.441, 3.67, 13.884], [-1.335, 4.656, 13.89], [0.073, 8.597, 13.925], [5.44, 6.526, 13.926], [0.128, 11.485, 13.967], [2.807, 7.558, 13.991], [2.167, 9.999, 15.286], [-0.614, 2.381, 15.304], [0.734, 6.204, 15.33], [-1.858, 7.161, 15.33], [-3.279, 3.351, 15.332], [-1.886, 9.919, 15.376], [3.463, 5.179, 15.37], [-5.928, 7.09, 15.4], [-3.934, 8.526, 16.67], [1.414, 3.834, 16.676], [-1.23, 4.76, 16.681], [0.135, 8.546, 16.697], [0.08, 11.389, 16.703], [-3.883, 5.721, 16.699], [5.427, 6.655, 16.708], [2.765, 7.565, 16.732], [-1.956, 9.908, 18.082], [-5.96, 7.083, 18.104], [-0.554, 2.392, 18.051], [3.453, 5.218, 18.092], [0.746, 6.199, 18.103], [-3.254, 3.368, 18.062], [2.108, 9.988, 18.042], [-1.904, 7.143, 18.081], [0.116, 8.552, 19.466], [-3.89, 5.702, 19.471], [5.433, 6.668, 19.48], [1.419, 3.83, 19.477], [2.776, 7.585, 19.489], [-1.237, 4.738, 19.477], [0.072, 11.371, 19.49], [-3.935, 8.532, 19.486], [2.144, 10.009, 20.864], [-1.861, 7.172, 20.864], [-0.564, 2.374, 20.865], [3.449, 5.207, 20.865], [0.734, 6.191, 20.865], [-3.273, 3.35, 20.865], [-1.914, 9.934, 20.867], [-5.929, 7.093, 20.866], [0.071, 11.37, 22.242], [-3.937, 8.53, 22.246], [2.775, 7.586, 22.24], [-1.238, 4.739, 22.252], [5.432, 6.67, 22.249], [1.419, 3.831, 22.253], [0.116, 8.55, 22.262], [-3.89, 5.7, 22.26], [-1.956, 9.907, 23.647], [-5.963, 7.081, 23.627], [-0.556, 2.391, 23.679], [3.452, 5.217, 23.638], [0.746, 6.197, 23.626], [-3.256, 3.368, 23.67], [2.107, 9.987, 23.689], [-1.905, 7.142, 23.65]]}, "structure_relaxed_in_r2scan": {"lattice_angstrom": [[8.019, 5.671, 0.0], [-8.019, 5.671, 0.0], [-4.007, -0.001, 41.713]], "species": ["Pt", "Pt", "Pt", "Pt", "Pt", "Pt", "Pt", "Pt", "Ta", "Pt", "Ta", "Pt", "Ta", "Ta", "Pt", "Pt", "Pt", "Pt", "Pt", "Pt", "Pt", "Pt", "Pt", "Pt", "Ga", "Ga", "Ga", "Pt", "Ga", "As", "As", "As", "Ga", "As", "As", "As", "As", "Ga", "As", "Ga", "Ga", "Ga", "Ga", "Ga", "Ga", "Ga", "As", "As", "As", "As", "Ga", "As", "Ga", "As", "Ga", "As", "Ga", "As", "Ga", "As", "Ga", "As", "Ga", "As", "Ga", "As", "Ga", "As", "Ga", "As", "Ga", "As", "Ga", "As", "Ga", "As", "Ga", "As", "Ga", "As", "Ga", "As", "Ga", "As", "Ga", "As", "Ga", "As", "Ga", "As", "Ga", "As", "Ga", "As", "Ga", "As", "Ga", "As", "Ga", "As", "Ga", "As", "Ga", "As", "Ga", "As", "As", "As", "As", "As", "Ga", "Ga", "Ga", "Ga", "Ga", "Ga", "Ga", "Ga", "As", "As", "As", "As", "As", "As", "Ga", "As", "As", "Ga", "Pt", "Ga", "Ga", "Ga", "Pt", "Pt", "Pt", "Pt", "Pt", "Pt", "Pt", "Pt", "Pt", "Pt", "Ta", "Pt", "Ta", "Ta", "Pt", "Ta", "Pt", "Pt", "Pt", "Pt", "Pt", "Pt", "Pt", "Pt", "Pt", "Pt", "Ta", "Ta", "Pt", "Pt", "Ta", "Ta", "Pt", "Pt", "Pt", "Pt", "Pt", "Pt", "Pt", "Pt", "Pt", "Pt", "Pt", "Pt", "Ta", "Ta", "Ta", "Ta", "Pt", "Pt", "Pt", "Pt", "Pt", "Pt", "Pt", "Pt", "Pt", "Pt", "Ta", "Ta", "Pt", "Pt", "Ta", "Ta"], "cartesian_positions_angstrom": [[-1.261, 1.908, -16.745], [-6.626, 6.679, -16.706], [0.117, 5.716, -16.702], [4.131, 8.548, -16.72], [-3.948, 5.702, -16.695], [2.778, 4.75, -16.704], [-2.608, 9.516, -16.691], [0.061, 8.525, -16.705], [-1.928, 7.092, -15.382], [-0.538, 10.852, -15.396], [2.078, 9.924, -15.377], [2.163, 7.169, -15.363], [0.712, 3.353, -15.316], [4.738, 6.218, -15.336], [-4.618, 8.055, -15.316], [-1.842, 4.335, -15.286], [-1.235, 1.883, -14.008], [-3.863, 5.833, -13.954], [-6.587, 6.564, -13.932], [3.999, 8.629, -13.931], [2.713, 4.688, -13.923], [-2.596, 9.398, -13.92], [0.124, 5.76, -13.867], [0.153, 8.623, -13.838], [6.998, 5.375, -12.786], [2.024, 7.181, -12.733], [-1.877, 7.19, -12.643], [4.648, 6.268, -12.668], [1.735, 2.662, -12.257], [1.264, 10.276, -12.247], [-3.938, 4.527, -11.967], [-0.09, 4.302, -11.931], [-2.101, 2.847, -11.9], [4.016, 3.927, -11.886], [2.002, 7.061, -10.151], [-1.957, 7.078, -10.109], [-6.021, 7.191, -10.015], [0.069, 11.351, -10.089], [6.024, 7.075, -9.913], [3.991, 5.663, -9.972], [0.016, 5.653, -9.905], [-4.013, 5.81, -9.846], [1.989, 8.476, -8.088], [-1.981, 8.518, -8.067], [2.007, 2.854, -7.984], [-2.005, 2.862, -7.963], [0.018, 9.928, -8.069], [-4.031, 4.235, -7.995], [4.022, 4.236, -7.991], [0.005, 4.235, -7.951], [-4.01, 5.671, -6.015], [2.005, 7.088, -6.015], [0.0, 0.0, -6.015], [-2.005, 7.088, -6.015], [0.0, 5.671, -6.015], [-2.005, 1.418, -6.015], [4.01, 5.671, -6.015], [2.005, 1.418, -6.015], [-2.005, 8.506, -4.01], [-4.01, 4.253, -4.01], [2.005, 2.835, -4.01], [0.0, 9.924, -4.01], [2.005, 8.506, -4.01], [0.0, 4.253, -4.01], [-2.005, 2.835, -4.01], [4.01, 4.253, -4.01], [-8.019, 5.671, -2.005], [-2.005, 7.088, -2.005], [4.01, 5.671, -2.005], [2.005, 1.418, -2.005], [-4.01, 5.671, -2.005], [2.005, 7.088, -2.005], [0.0, 5.671, -2.005], [6.015, 7.088, -2.005], [2.005, 2.835, 0.0], [0.0, 9.924, 0.0], [-2.005, 2.835, 0.0], [4.01, 4.253, 0.0], [-2.005, 8.506, 0.0], [-4.01, 4.253, 0.0], [2.005, 8.506, 0.0], [0.0, 4.253, 0.0], [4.01, 5.671, 2.005], [-6.015, 7.088, 2.005], [0.0, 5.671, 2.005], [-2.005, 1.418, 2.005], [0.0, 0.0, 2.005], [-2.005, 7.088, 2.005], [-4.01, 5.671, 2.005], [2.005, 7.088, 2.005], [-2.005, 2.835, 4.01], [4.01, 4.253, 4.01], [2.005, 8.506, 4.01], [0.0, 4.253, 4.01], [2.005, 2.835, 4.01], [0.0, 9.924, 4.01], [-2.005, 8.506, 4.01], [-4.01, 4.253, 4.01], [0.0, 5.671, 6.015], [-2.005, 1.418, 6.015], [-4.01, 5.671, 6.015], [2.005, 7.088, 6.015], [4.01, 5.671, 6.015], [-6.015, 7.088, 6.015], [0.0, 0.0, 6.015], [-2.005, 7.088, 6.015], [-4.005, 4.235, 7.952], [0.012, 4.236, 7.992], [-0.022, 9.906, 7.997], [4.027, 4.257, 8.07], [2.004, 8.532, 7.963], [-2.003, 2.854, 7.985], [2.028, 2.847, 8.067], [-2.021, 8.475, 8.09], [-0.004, 11.48, 9.85], [-3.996, 5.652, 9.906], [-0.018, 5.662, 9.974], [4.078, 5.68, 10.09], [2.014, 7.075, 9.914], [6.007, 7.191, 10.018], [-5.967, 7.079, 10.111], [-2.008, 7.059, 10.154], [0.003, 3.923, 11.89], [-4.108, 4.302, 11.933], [1.902, 8.513, 11.904], [0.062, 10.195, 11.972], [5.272, 4.603, 12.251], [-2.285, 2.66, 12.262], [0.634, 6.261, 12.673], [-5.888, 7.186, 12.647], [-1.986, 7.179, 12.736], [2.985, 5.37, 12.79], [-3.856, 8.62, 13.84], [-3.888, 5.757, 13.871], [1.412, 3.721, 13.924], [-1.301, 4.681, 13.927], [-0.008, 8.622, 13.936], [5.441, 6.56, 13.936], [0.143, 11.499, 13.96], [2.773, 7.549, 14.012], [2.166, 10.001, 15.29], [-0.609, 2.38, 15.322], [0.727, 6.214, 15.34], [-1.849, 7.165, 15.366], [-3.299, 3.349, 15.321], [-1.932, 9.92, 15.38], [3.47, 5.176, 15.4], [-5.939, 7.088, 15.386], [-3.948, 8.521, 16.71], [1.402, 3.842, 16.696], [-1.232, 4.747, 16.709], [0.121, 8.544, 16.725], [0.062, 11.369, 16.7], [-3.893, 5.712, 16.707], [5.403, 6.676, 16.711], [2.748, 7.575, 16.75], [-1.982, 9.897, 18.086], [-5.994, 7.064, 18.096], [-0.558, 2.38, 18.031], [3.447, 5.217, 18.085], [0.735, 6.204, 18.123], [-3.263, 3.382, 18.064], [2.107, 9.992, 18.05], [-1.919, 7.148, 18.081], [0.114, 8.547, 19.474], [-3.895, 5.705, 19.469], [5.426, 6.668, 19.487], [1.412, 3.83, 19.484], [2.779, 7.578, 19.478], [-1.241, 4.727, 19.469], [0.068, 11.367, 19.488], [-3.942, 8.527, 19.49], [2.166, 10.004, 20.859], [-1.838, 7.17, 20.859], [-0.559, 2.366, 20.86], [3.446, 5.195, 20.86], [0.737, 6.184, 20.86], [-3.274, 3.35, 20.86], [-1.914, 9.916, 20.859], [-5.937, 7.077, 20.86], [0.068, 11.367, 22.231], [-3.941, 8.528, 22.228], [2.78, 7.579, 22.241], [-1.24, 4.728, 22.25], [5.426, 6.669, 22.232], [1.413, 3.832, 22.236], [0.115, 8.548, 22.245], [-3.894, 5.706, 22.25], [-1.98, 9.899, 23.633], [-5.993, 7.066, 23.623], [-0.556, 2.382, 23.688], [3.448, 5.219, 23.634], [0.738, 6.206, 23.596], [-3.261, 3.384, 23.655], [2.109, 9.994, 23.669], [-1.918, 7.15, 23.638]]}}, {"contact_face": "(001)", "contact_strains_percent": [2.4, 1.9], "area_angstrom2": 113.7, "formula": "As65Ga65Pt97Ta32", "electron_barrier_eV": 0.35, "hole_barrier_eV": 0.87, "interface_energy_J_per_m2": 1.21, "rough_electron_barriers_at_the_semiconductors_upper_and_lower_faces_from_the_field_in_its_middle_eV": [0.29, 0.42], "k_mesh": [6, 2, 1], "largest_force_eV_per_angstrom": 0.107, "relaxation_settled": true, "thickest_mixed_layer_angstrom": 0.2, "contact_atoms": 129, "contact_atoms_over_3.6_angstrom_from_the_semiconductors": 96, "structure_from_the_learned_potential": {"lattice_angstrom": [[0.0, 5.671, 0.0], [-20.049, 0.0, 0.0], [-1.512, 2.643, 44.33]], "species": ["Pt", "Ta", "Pt", "Ta", "Pt", "Ta", "Ta", "Pt", "Pt", "Pt", "Pt", "Pt", "Pt", "Pt", "Pt", "Pt", "Ta", "Ta", "Pt", "Pt", "Ta", "Pt", "Pt", "Pt", "Pt", "Pt", "Pt", "Ta", "Pt", "Pt", "Pt", "Pt", "Ga", "Ga", "As", "Ga", "Ga", "As", "As", "As", "Ga", "Pt", "As", "As", "As", "As", "As", "As", "Ga", "Ga", "Ga", "Ga", "Ga", "Ga", "Ga", "Ga", "Ga", "Ga", "As", "As", "As", "As", "As", "Ga", "As", "Ga", "As", "Ga", "As", "Ga", "As", "Ga", "As", "Ga", "As", "Ga", "As", "Ga", "As", "Ga", "As", "Ga", "As", "Ga", "As", "Ga", "As", "Ga", "As", "Ga", "As", "Ga", "As", "Ga", "As", "Ga", "As", "Ga", "As", "Ga", "As", "Ga", "As", "Ga", "As", "Ga", "As", "Ga", "As", "Ga", "As", "Ga", "As", "Ga", "As", "Ga", "As", "Ga", "As", "Ga", "As", "Ga", "As", "Ga", "As", "Ga", "As", "Ga", "As", "Ga", "As", "Ga", "As", "As", "As", "As", "As", "As", "Ga", "Ga", "Ga", "Ga", "Ga", "Ga", "Ga", "Ga", "Ga", "Ga", "As", "As", "As", "As", "As", "As", "As", "Ga", "Ga", "As", "As", "Ga", "As", "Ga", "Ga", "Pt", "Pt", "Pt", "Pt", "Pt", "Pt", "Pt", "Pt", "Pt", "Pt", "Pt", "Ta", "Ta", "Ta", "Pt", "Ta", "Pt", "Pt", "Pt", "Pt", "Pt", "Pt", "Pt", "Pt", "Pt", "Ta", "Ta", "Pt", "Ta", "Pt", "Pt", "Ta", "Pt", "Pt", "Pt", "Pt", "Ta", "Ta", "Ta", "Ta", "Pt", "Pt", "Pt", "Pt", "Pt", "Pt", "Pt", "Pt", "Pt", "Pt", "Pt", "Pt", "Ta", "Ta", "Ta", "Ta", "Pt", "Pt", "Pt", "Pt", "Pt", "Pt", "Pt", "Pt", "Pt", "Pt", "Pt", "Pt", "Pt", "Pt", "Pt", "Pt", "Ta", "Ta", "Ta", "Ta", "Pt", "Pt", "Pt", "Pt", "Pt", "Pt", "Pt", "Pt", "Pt", "Pt", "Pt", "Pt", "Ta", "Ta", "Ta", "Ta", "Pt", "Pt", "Pt", "Pt"], "cartesian_positions_angstrom": [[-10.702, 4.518, -16.586], [-0.682, 1.69, -16.544], [-0.659, 4.57, -16.578], [-15.725, 1.658, -16.509], [-8.239, 3.112, -16.564], [-10.719, 1.668, -16.513], [-5.72, 1.719, -16.498], [-8.193, 0.284, -16.562], [-18.233, 3.059, -16.549], [-5.648, 4.554, -16.522], [-15.661, 4.498, -16.492], [-13.22, 0.27, -16.507], [-18.235, 0.278, -16.524], [-3.176, 0.336, -16.519], [-13.228, 3.096, -16.498], [-3.207, 3.131, -16.476], [-19.114, 4.483, -14.442], [-9.098, 4.601, -14.409], [-14.062, 1.618, -14.286], [-9.096, 1.614, -14.3], [-4.091, 4.642, -14.316], [-1.458, 3.166, -14.295], [-6.648, 3.171, -14.269], [-11.492, 3.036, -14.264], [-16.586, 3.054, -14.232], [-6.558, 0.323, -14.228], [-11.552, 5.871, -14.223], [-14.027, 4.554, -14.201], [-16.609, 5.886, -14.206], [-4.118, 1.705, -14.201], [-19.094, 1.65, -14.211], [-1.661, 0.33, -14.133], [-5.704, 2.12, -12.258], [-2.459, 2.188, -12.248], [-0.888, 4.64, -12.247], [-10.025, 2.706, -12.208], [-18.12, 2.81, -12.191], [-15.828, 4.59, -12.183], [-12.191, 4.483, -12.169], [-7.962, 4.251, -12.159], [-14.046, 2.634, -12.098], [-18.523, 5.324, -12.042], [-4.131, 4.071, -11.805], [-10.0, 1.418, -10.11], [-17.978, 1.548, -10.056], [-1.998, 1.343, -10.002], [-13.998, 1.468, -9.977], [-5.998, 1.289, -10.0], [-8.008, 5.611, -10.071], [-12.002, 5.706, -10.025], [-16.012, 5.76, -9.989], [-19.986, 5.703, -9.986], [-3.986, 5.565, -9.901], [-10.02, 2.805, -8.047], [-6.042, 2.815, -8.042], [-2.016, 2.817, -8.031], [-14.016, 2.887, -7.98], [-18.047, 2.882, -7.965], [-12.008, 4.263, -8.037], [-16.038, 4.276, -8.041], [-8.042, 4.235, -8.04], [-0.005, 4.246, -8.031], [-4.019, 4.185, -7.937], [-12.029, 0.0, -6.015], [-14.034, 1.418, -6.015], [-8.019, 0.0, -6.015], [-10.024, 1.418, -6.015], [-4.01, 0.0, -6.015], [-6.015, 1.418, -6.015], [0.0, 0.0, -6.015], [-2.005, 1.418, -6.015], [-16.039, 0.0, -6.015], [-18.044, 1.418, -6.015], [-10.024, 2.835, -4.01], [-12.029, 4.253, -4.01], [-6.015, 2.835, -4.01], [-8.019, 4.253, -4.01], [-2.005, 2.835, -4.01], [-4.01, 4.253, -4.01], [-18.044, 2.835, -4.01], [0.0, 4.253, -4.01], [-14.034, 2.835, -4.01], [-16.039, 4.253, -4.01], [-8.019, 0.0, -2.005], [-10.024, 1.418, -2.005], [-4.01, 0.0, -2.005], [-6.015, 1.418, -2.005], [0.0, 0.0, -2.005], [-2.005, 1.418, -2.005], [-16.039, 0.0, -2.005], [-18.044, 1.418, -2.005], [-12.029, 0.0, -2.005], [-14.034, 1.418, -2.005], [-6.015, 2.835, 0.0], [-8.019, 4.253, 0.0], [-2.005, 2.835, 0.0], [-4.01, 4.253, 0.0], [-18.044, 2.835, 0.0], [0.0, 4.253, 0.0], [-14.034, 2.835, 0.0], [-16.039, 4.253, 0.0], [-10.024, 2.835, 0.0], [-12.029, 4.253, 0.0], [-4.01, 0.0, 2.005], [-6.015, 1.418, 2.005], [0.0, 0.0, 2.005], [-2.005, 1.418, 2.005], [-16.039, 0.0, 2.005], [-18.044, 1.418, 2.005], [-12.029, 0.0, 2.005], [-14.034, 1.418, 2.005], [-8.019, 0.0, 2.005], [-10.024, 1.418, 2.005], [-2.005, 2.835, 4.01], [-4.01, 4.253, 4.01], [-18.044, 2.835, 4.01], [0.0, 4.253, 4.01], [-14.034, 2.835, 4.01], [-16.039, 4.253, 4.01], [-10.024, 2.835, 4.01], [-12.029, 4.253, 4.01], [-6.015, 2.835, 4.01], [-8.019, 4.253, 4.01], [0.0, 0.0, 6.015], [-2.005, 1.418, 6.015], [-16.039, 0.0, 6.015], [-18.044, 1.418, 6.015], [-12.029, 0.0, 6.015], [-14.034, 1.418, 6.015], [-8.019, 0.0, 6.015], [-10.024, 1.418, 6.015], [-4.01, 0.0, 6.015], [-6.015, 1.418, 6.015], [-0.031, 4.213, 7.957], [-8.015, 4.236, 8.015], [-11.99, 4.24, 8.025], [-4.04, 4.232, 8.024], [-16.045, 4.255, 8.055], [-18.063, 2.878, 7.971], [-14.006, 2.874, 8.012], [-2.045, 2.841, 8.006], [-6.022, 2.815, 8.023], [-10.01, 2.811, 8.031], [-19.988, 5.65, 9.88], [-8.001, 5.726, 9.948], [-16.106, 5.796, 9.961], [-12.002, 5.595, 10.052], [-3.98, 5.6, 10.036], [-18.102, 1.5, 9.957], [-13.995, 1.359, 9.986], [-1.982, 1.325, 9.975], [-5.964, 1.41, 10.057], [-10.027, 1.416, 10.075], [-19.669, 4.437, 11.992], [-7.959, 4.41, 12.012], [-6.134, 2.665, 12.15], [-9.807, 2.673, 12.174], [-11.958, 4.332, 12.232], [-4.0, 4.387, 12.242], [-18.83, 2.083, 12.256], [-16.21, 5.232, 12.363], [-13.927, 1.698, 12.366], [-2.027, 1.681, 12.352], [-18.241, 5.678, 13.692], [-15.627, 1.364, 14.111], [-3.011, 5.779, 14.1], [-12.988, 5.752, 14.164], [-3.022, 2.988, 14.154], [-8.004, 5.651, 14.185], [-13.026, 2.94, 14.24], [-0.434, 1.557, 14.245], [-10.49, 1.464, 14.254], [-5.541, 1.484, 14.26], [-8.047, 2.813, 14.274], [-5.564, 4.397, 14.326], [-0.6, 4.364, 14.34], [-10.485, 4.398, 14.36], [-17.956, 2.921, 14.383], [-15.451, 4.133, 14.451], [-16.393, 5.663, 16.482], [-18.984, 4.433, 16.438], [-1.404, 5.799, 16.481], [-11.38, 5.776, 16.514], [-3.944, 4.368, 16.481], [-11.368, 2.922, 16.518], [-6.397, 5.804, 16.522], [-1.385, 2.909, 16.506], [-6.36, 2.929, 16.54], [-8.884, 1.499, 16.509], [-13.884, 1.467, 16.5], [-16.345, 2.789, 16.567], [-3.887, 1.528, 16.5], [-8.907, 4.333, 16.56], [-13.883, 4.337, 16.562], [-18.876, 1.472, 16.521], [-15.45, 1.444, 18.775], [-0.42, 1.503, 18.735], [-5.434, 1.504, 18.764], [-10.454, 1.497, 18.768], [-15.525, 4.316, 18.785], [-0.492, 4.34, 18.74], [-5.506, 4.343, 18.767], [-10.514, 4.329, 18.777], [-18.036, 5.73, 18.771], [-3.009, 5.75, 18.763], [-8.015, 5.742, 18.795], [-13.013, 5.735, 18.798], [-18.05, 2.925, 18.749], [-3.007, 2.938, 18.766], [-8.016, 2.915, 18.798], [-13.031, 2.898, 18.788], [-18.897, 4.321, 20.997], [-3.851, 4.341, 21.003], [-8.866, 4.335, 21.019], [-13.882, 4.318, 21.016], [-18.909, 1.496, 21.006], [-3.871, 1.505, 21.012], [-8.885, 1.499, 21.025], [-13.901, 1.489, 21.03], [-16.399, 5.733, 21.046], [-1.348, 5.749, 21.019], [-6.365, 5.752, 21.042], [-11.377, 5.742, 21.05], [-16.403, 2.903, 21.037], [-1.356, 2.916, 21.03], [-6.363, 2.92, 21.043], [-11.379, 2.91, 21.048], [-19.741, 2.903, 23.273], [-4.707, 2.922, 23.276], [-9.716, 2.913, 23.28], [-14.745, 2.902, 23.281], [-19.739, 5.742, 23.267], [-4.707, 5.757, 23.275], [-9.716, 5.752, 23.282], [-14.741, 5.738, 23.282], [-17.232, 4.319, 23.31], [-2.191, 4.337, 23.287], [-7.197, 4.34, 23.306], [-12.221, 4.328, 23.303], [-17.25, 1.488, 23.31], [-2.209, 1.491, 23.296], [-7.216, 1.503, 23.307], [-12.242, 1.491, 23.307], [-18.093, 5.741, 25.542], [-3.072, 5.752, 25.538], [-8.068, 5.764, 25.537], [-13.103, 5.74, 25.53], [-18.096, 2.883, 25.554], [-3.069, 2.91, 25.516], [-8.057, 2.914, 25.532], [-13.106, 2.895, 25.53], [-0.553, 1.484, 25.535], [-5.57, 1.508, 25.563], [-10.591, 1.503, 25.537], [-15.607, 1.483, 25.578], [-0.634, 4.322, 25.544], [-5.637, 4.355, 25.575], [-10.662, 4.326, 25.546], [-15.665, 4.319, 25.571]]}, "structure_relaxed_in_r2scan": {"lattice_angstrom": [[0.0, 5.671, 0.0], [-20.049, 0.0, 0.0], [-1.537, 2.642, 44.26]], "species": ["Pt", "Ta", "Pt", "Ta", "Pt", "Ta", "Ta", "Pt", "Pt", "Pt", "Pt", "Pt", "Pt", "Pt", "Pt", "Pt", "Ta", "Ta", "Pt", "Pt", "Ta", "Pt", "Pt", "Pt", "Pt", "Pt", "Pt", "Ta", "Pt", "Pt", "Pt", "Pt", "Ga", "Ga", "As", "Ga", "Ga", "As", "As", "As", "Ga", "Pt", "As", "As", "As", "As", "As", "As", "Ga", "Ga", "Ga", "Ga", "Ga", "Ga", "Ga", "Ga", "Ga", "Ga", "As", "As", "As", "As", "As", "Ga", "As", "Ga", "As", "Ga", "As", "Ga", "As", "Ga", "As", "Ga", "As", "Ga", "As", "Ga", "As", "Ga", "As", "Ga", "As", "Ga", "As", "Ga", "As", "Ga", "As", "Ga", "As", "Ga", "As", "Ga", "As", "Ga", "As", "Ga", "As", "Ga", "As", "Ga", "As", "Ga", "As", "Ga", "As", "Ga", "As", "Ga", "As", "Ga", "As", "Ga", "As", "Ga", "As", "Ga", "As", "Ga", "As", "Ga", "As", "Ga", "As", "Ga", "As", "Ga", "As", "Ga", "As", "Ga", "As", "As", "As", "As", "As", "As", "Ga", "Ga", "Ga", "Ga", "Ga", "Ga", "Ga", "Ga", "Ga", "Ga", "As", "As", "As", "As", "As", "As", "As", "Ga", "Ga", "As", "As", "Ga", "As", "Ga", "Ga", "Pt", "Pt", "Pt", "Pt", "Pt", "Pt", "Pt", "Pt", "Pt", "Pt", "Pt", "Ta", "Ta", "Ta", "Pt", "Ta", "Pt", "Pt", "Pt", "Pt", "Pt", "Pt", "Pt", "Pt", "Pt", "Ta", "Ta", "Pt", "Ta", "Pt", "Pt", "Ta", "Pt", "Pt", "Pt", "Pt", "Ta", "Ta", "Ta", "Ta", "Pt", "Pt", "Pt", "Pt", "Pt", "Pt", "Pt", "Pt", "Pt", "Pt", "Pt", "Pt", "Ta", "Ta", "Ta", "Ta", "Pt", "Pt", "Pt", "Pt", "Pt", "Pt", "Pt", "Pt", "Pt", "Pt", "Pt", "Pt", "Pt", "Pt", "Pt", "Pt", "Ta", "Ta", "Ta", "Ta", "Pt", "Pt", "Pt", "Pt", "Pt", "Pt", "Pt", "Pt", "Pt", "Pt", "Pt", "Pt", "Ta", "Ta", "Ta", "Ta", "Pt", "Pt", "Pt", "Pt"], "cartesian_positions_angstrom": [[-10.673, 4.519, -16.592], [-0.67, 1.688, -16.506], [-0.637, 4.585, -16.537], [-15.695, 1.674, -16.481], [-8.255, 3.106, -16.533], [-10.717, 1.67, -16.501], [-5.722, 1.723, -16.477], [-8.213, 0.28, -16.531], [-18.234, 3.06, -16.553], [-5.634, 4.559, -16.541], [-15.644, 4.497, -16.491], [-13.233, 0.279, -16.476], [-18.248, 0.285, -16.497], [-3.205, 0.338, -16.501], [-13.229, 3.112, -16.5], [-3.227, 3.136, -16.434], [-19.049, 4.453, -14.448], [-9.119, 4.592, -14.41], [-14.037, 1.644, -14.274], [-9.116, 1.586, -14.267], [-4.123, 4.692, -14.337], [-1.425, 3.205, -14.277], [-6.643, 3.175, -14.299], [-11.474, 3.036, -14.289], [-16.562, 3.032, -14.232], [-6.541, 0.333, -14.254], [-11.56, 5.86, -14.244], [-14.048, 4.539, -14.25], [-16.602, 5.879, -14.234], [-4.164, 1.7, -14.155], [-19.062, 1.657, -14.187], [-1.698, 0.361, -14.11], [-5.754, 2.302, -12.186], [-2.448, 2.17, -12.258], [-0.93, 4.675, -12.246], [-10.058, 2.679, -12.204], [-18.106, 2.837, -12.158], [-15.903, 4.594, -12.15], [-12.195, 4.431, -12.158], [-7.969, 4.169, -12.127], [-14.132, 2.669, -12.079], [-18.579, 5.342, -12.011], [-4.068, 4.058, -11.784], [-10.006, 1.401, -10.107], [-17.967, 1.553, -10.051], [-1.984, 1.366, -9.998], [-13.994, 1.48, -9.971], [-6.001, 1.282, -10.006], [-8.012, 5.592, -10.098], [-12.019, 5.693, -10.048], [-15.994, 5.768, -9.985], [-19.99, 5.708, -9.961], [-3.971, 5.572, -9.915], [-10.022, 2.802, -8.06], [-6.047, 2.804, -8.059], [-2.02, 2.831, -8.032], [-14.019, 2.893, -7.989], [-18.046, 2.876, -7.975], [-12.006, 4.27, -8.033], [-16.043, 4.281, -8.028], [-8.04, 4.239, -8.038], [-0.007, 4.246, -8.015], [-4.029, 4.196, -7.938], [-12.029, 0.0, -6.015], [-14.034, 1.418, -6.015], [-8.019, 0.0, -6.015], [-10.024, 1.418, -6.015], [-4.01, 0.0, -6.015], [-6.015, 1.418, -6.015], [0.0, 0.0, -6.015], [-2.005, 1.418, -6.015], [-16.039, 0.0, -6.015], [-18.044, 1.418, -6.015], [-10.024, 2.835, -4.01], [-12.029, 4.253, -4.01], [-6.015, 2.835, -4.01], [-8.019, 4.253, -4.01], [-2.005, 2.835, -4.01], [-4.01, 4.253, -4.01], [-18.044, 2.835, -4.01], [0.0, 4.253, -4.01], [-14.034, 2.835, -4.01], [-16.039, 4.253, -4.01], [-8.019, 0.0, -2.005], [-10.024, 1.418, -2.005], [-4.01, 0.0, -2.005], [-6.015, 1.418, -2.005], [0.0, 0.0, -2.005], [-2.005, 1.418, -2.005], [-16.039, 0.0, -2.005], [-18.044, 1.418, -2.005], [-12.029, 0.0, -2.005], [-14.034, 1.418, -2.005], [-6.015, 2.835, 0.0], [-8.019, 4.253, 0.0], [-2.005, 2.835, 0.0], [-4.01, 4.253, 0.0], [-18.044, 2.835, 0.0], [0.0, 4.253, 0.0], [-14.034, 2.835, 0.0], [-16.039, 4.253, 0.0], [-10.024, 2.835, 0.0], [-12.029, 4.253, 0.0], [-4.01, 0.0, 2.005], [-6.015, 1.418, 2.005], [0.0, 0.0, 2.005], [-2.005, 1.418, 2.005], [-16.039, 0.0, 2.005], [-18.044, 1.418, 2.005], [-12.029, 0.0, 2.005], [-14.034, 1.418, 2.005], [-8.019, 0.0, 2.005], [-10.024, 1.418, 2.005], [-2.005, 2.835, 4.01], [-4.01, 4.253, 4.01], [-18.044, 2.835, 4.01], [0.0, 4.253, 4.01], [-14.034, 2.835, 4.01], [-16.039, 4.253, 4.01], [-10.024, 2.835, 4.01], [-12.029, 4.253, 4.01], [-6.015, 2.835, 4.01], [-8.019, 4.253, 4.01], [0.0, 0.0, 6.015], [-2.005, 1.418, 6.015], [-16.039, 0.0, 6.015], [-18.044, 1.418, 6.015], [-12.029, 0.0, 6.015], [-14.034, 1.418, 6.015], [-8.019, 0.0, 6.015], [-10.024, 1.418, 6.015], [-4.01, 0.0, 6.015], [-6.015, 1.418, 6.015], [-0.024, 4.216, 7.959], [-8.014, 4.245, 8.016], [-11.992, 4.243, 8.026], [-4.029, 4.239, 8.023], [-16.037, 4.251, 8.047], [-18.058, 2.875, 7.984], [-14.002, 2.866, 8.028], [-2.035, 2.836, 8.016], [-6.018, 2.824, 8.026], [-10.009, 2.812, 8.043], [-19.979, 5.641, 9.898], [-7.993, 5.721, 9.971], [-16.101, 5.776, 9.974], [-11.986, 5.579, 10.08], [-3.995, 5.605, 10.048], [-18.094, 1.486, 9.963], [-13.989, 1.348, 10.0], [-1.983, 1.324, 9.973], [-5.963, 1.423, 10.036], [-10.023, 1.411, 10.068], [-19.629, 4.415, 11.995], [-7.947, 4.372, 11.993], [-6.112, 2.661, 12.144], [-9.765, 2.658, 12.169], [-11.927, 4.305, 12.235], [-4.003, 4.404, 12.245], [-18.792, 2.11, 12.263], [-16.196, 5.196, 12.358], [-13.92, 1.733, 12.372], [-2.011, 1.695, 12.346], [-18.213, 5.674, 13.708], [-15.644, 1.372, 14.096], [-2.966, 5.791, 14.088], [-13.015, 5.765, 14.164], [-2.994, 2.998, 14.147], [-7.988, 5.63, 14.198], [-13.028, 2.95, 14.236], [-0.399, 1.572, 14.231], [-10.472, 1.448, 14.241], [-5.557, 1.498, 14.254], [-8.049, 2.811, 14.294], [-5.545, 4.392, 14.368], [-0.612, 4.416, 14.366], [-10.466, 4.373, 14.406], [-17.961, 2.937, 14.421], [-15.436, 4.12, 14.477], [-16.403, 5.649, 16.459], [-19.007, 4.437, 16.466], [-1.397, 5.809, 16.488], [-11.382, 5.778, 16.482], [-3.959, 4.385, 16.486], [-11.362, 2.92, 16.512], [-6.384, 5.822, 16.517], [-1.368, 2.924, 16.493], [-6.345, 2.964, 16.559], [-8.886, 1.496, 16.498], [-13.893, 1.463, 16.491], [-16.316, 2.785, 16.571], [-3.903, 1.544, 16.5], [-8.93, 4.34, 16.58], [-13.904, 4.331, 16.588], [-18.874, 1.474, 16.529], [-15.422, 1.433, 18.766], [-0.398, 1.512, 18.734], [-5.412, 1.517, 18.761], [-10.432, 1.488, 18.752], [-15.517, 4.319, 18.792], [-0.504, 4.337, 18.747], [-5.506, 4.368, 18.762], [-10.517, 4.34, 18.777], [-18.032, 5.728, 18.747], [-3.012, 5.763, 18.762], [-8.008, 5.751, 18.783], [-13.004, 5.734, 18.781], [-18.054, 2.943, 18.725], [-3.008, 2.962, 18.743], [-8.028, 2.927, 18.787], [-13.025, 2.902, 18.779], [-18.902, 4.323, 20.976], [-3.854, 4.345, 20.987], [-8.868, 4.342, 20.998], [-13.883, 4.322, 20.992], [-18.918, 1.499, 20.984], [-3.888, 1.511, 20.991], [-8.907, 1.506, 20.992], [-13.92, 1.49, 20.997], [-16.422, 5.736, 21.034], [-1.352, 5.748, 21.012], [-6.371, 5.749, 21.036], [-11.394, 5.741, 21.042], [-16.419, 2.917, 21.015], [-1.372, 2.932, 21.02], [-6.368, 2.938, 21.029], [-11.387, 2.922, 21.034], [-19.747, 2.899, 23.239], [-4.705, 2.92, 23.248], [-9.71, 2.914, 23.251], [-14.744, 2.9, 23.239], [-19.738, 5.757, 23.241], [-4.705, 5.773, 23.248], [-9.708, 5.764, 23.25], [-14.749, 5.752, 23.247], [-17.224, 4.32, 23.295], [-2.19, 4.342, 23.274], [-7.185, 4.344, 23.297], [-12.202, 4.332, 23.292], [-17.26, 1.501, 23.282], [-2.217, 1.487, 23.282], [-7.225, 1.511, 23.285], [-12.249, 1.501, 23.285], [-18.097, 5.76, 25.507], [-3.084, 5.767, 25.528], [-8.083, 5.777, 25.506], [-13.111, 5.751, 25.484], [-18.112, 2.888, 25.524], [-3.08, 2.908, 25.492], [-8.068, 2.916, 25.505], [-13.128, 2.901, 25.496], [-0.577, 1.494, 25.504], [-5.582, 1.507, 25.514], [-10.596, 1.495, 25.49], [-15.617, 1.496, 25.528], [-0.669, 4.322, 25.503], [-5.662, 4.366, 25.546], [-10.696, 4.328, 25.515], [-15.692, 4.321, 25.526]]}}], "notes_on_the_results": {"notes": ["the search could add or remove atoms at the chemical potentials given, as if from a reservoir, and the interface energy includes what that gained; had the two crystals been their only source, with pure elements left over, the same cells would give 1.40 J/m², or less if those elements reacted in turn", "the calculated gap is 0.2 to 0.4 eV narrower than the measured one"]}, "run_times": ["structure search with the learned potential PET-MAD, 2 runs (196 to 259 atoms): 1,625 to 1,803 s each on 16 vCPUs (AMD EPYC).", "r²SCAN relaxation in our DFT code, 2 runs (196 to 259 atoms): 201 to 782 s each on 60 vCPUs (Intel Xeon).", "r²SCAN single point in our DFT code (196 atoms): 1,150 s on 60 vCPUs (AMD EPYC).", "r²SCAN single point in our DFT code (259 atoms): 415 s on 60 vCPUs (Intel Xeon)."]}